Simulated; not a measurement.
{"series": "The resistivity of foreign atoms on the Os site of OsSi (CsCl type)", "what_changes": "the foreign element", "about": "These values are gathered from the members' own records, and the series may have further members that aren't given here. A pair of members is compared in the methods that have both. The methods disagree on it if two put it in opposite orders, each by more than any stated margin, and it's otherwise too close to tell if one is within that margin. Signs are counted likewise. A percentage is null where the mean size is within the margin. Agreement between methods doesn't show that they're right.", "quantities": [{"quantity": "the added resistivity in the dilute limit, in µΩ·cm per at.%, as a mean over directions", "methods_and_checks": ["The cold residual resistivity of a lone relaxed defect, by plane-wave PAW DFT, with no spin–orbit coupling. This method passed its lab check on elemental metals. The main method differed from the measured residual resistivities of 67 solutes and vacancies, in 12 elemental metals, by 30% on average, where our limit for passing is 35%. The 6 vacancies were off by a factor of 1.6 on average (5 too high), and the 12 solutes in cobalt by a factor of 1.6 on average (11 too low). The worst was a magnetic solute, too low by a factor of 4.9 in r²SCAN, but within a quarter in three other functionals. The main method differed from 6 less certain values, among them Ru's only two, by a factor of 2.3 on average. We found no measurement for Rh, Ir or a compound."], "members": [{"member": "C bound to a vacancy on the Os site", "note": "Spin–orbit coupling, which these values lack, raises the small cell's by 69%.", "r²SCAN": 19.4, "PBEsol": 18.6, "RPBE": 18.0, "LAK": 19.9}, {"member": "N begun on the Os site, with a host atom displaced", "note": "A host atom has moved 1.59 Å from its site, so the name says only how the defect began, and the method is less reliable for it. Spin–orbit coupling, which these values lack, raises the small cell's by 60%. Another form lies within 0.04 eV, and may be the real one.", "r²SCAN": 27.2, "PBEsol": 26.3, "RPBE": 25.3, "LAK": 28.2}, {"member": "O bound to a vacancy on the Os site", "note": "The small cell's value is 27% higher, so the large one's may not have converged. Spin–orbit coupling, which these values lack, raises the small cell's by 65%.", "r²SCAN": 11.1, "PBEsol": 10.6, "RPBE": 10.4, "LAK": 12.1}, {"member": "Cl bound to a vacancy on the Os site", "note": "Spin–orbit coupling, which these values lack, raises the small cell's by 51%.", "r²SCAN": 25.4, "PBEsol": 23.9, "RPBE": 22.3, "LAK": 28.1}], "agreement": {"margin": 0.1, "all methods": {"on_each_member's_sign": {"agree": 4, "disagree": 0}, "on_each_pair's_order": {"agree": 5, "disagree": 0, "too_close_to_tell": 1}}, "PBEsol against r²SCAN": {"on_each_member's_sign": {"agree": 4, "disagree": 0}, "on_each_pair's_order": {"agree": 6, "disagree": 0}, "mean_difference": -0.925, "mean_absolute_difference_as_percent_of_the_mean_size": 4.5, "mean_absolute_difference_in_changes_between_members_as_percent_of_their_mean_size": 5.7}, "RPBE against r²SCAN": {"on_each_member's_sign": {"agree": 4, "disagree": 0}, "on_each_pair's_order": {"agree": 6, "disagree": 0}, "mean_difference": -1.77, "mean_absolute_difference_as_percent_of_the_mean_size": 8.5, "mean_absolute_difference_in_changes_between_members_as_percent_of_their_mean_size": 14.2}, "LAK against r²SCAN": {"on_each_member's_sign": {"agree": 4, "disagree": 0}, "on_each_pair's_order": {"agree": 5, "disagree": 0, "too_close_to_tell": 1}, "mean_difference": 1.3, "mean_absolute_difference_as_percent_of_the_mean_size": 6.3, "mean_absolute_difference_in_changes_between_members_as_percent_of_their_mean_size": 12.2}}}]}